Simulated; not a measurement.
{"formula": "SrMgSbF", "space_group": "P4/nmm", "property": "doping limits", "method": {"name": "r²SCAN supercells of the charged native defects, at one k-point, relaxed in VASP, given their energies by single points in our DFT code, corrected for their size, and set against HSE06's band edges", "program": "VASP 6.6.1 for the supercells' structures, with our DFT code for their energies, our DFT code for the band edges and the permittivity, and pydefect 0.10.1 for the correction", "known_error": "Where two crystals' limits differed by 0.75 eV or more, the one with the lower value had reached the higher measured carrier density in 26 of 26 p-type pairs, mostly against three oxides, and 36 of 47 n-type ones, and in wide gaps the limits can be too hopeful by 0.7 eV or more. Those tests had VASP's energies for the supercells, and not our DFT code's. The cells weren't relaxed again in our DFT code, which would usually change the energies only slightly."}, "notes": ["The limits are from vacancies of Sr, Mg, Sb and F; interstitial Sr, Mg, Sb and F; the antisites F on Sb, F on Sr, F on Mg, Sb on Sr, Sb on Mg, Sr on F, Sr on Sb, Mg on F, Mg on Sb and Sb on F. Net charges are in brackets, with any spin. With its electrons paired, each is taken at its usual charges, or, if it has none, at growing charges of both signs, up to one that is too great for it, and beyond 4 only as far as its ions' full charges lead. Unpaired electrons are tried where one of those states has a level for them. A listed state needn't be the defect's stable one anywhere in the gap, and at a high charge may include carriers that the host traps beside it. The supercell has 48 atoms, and its images lie 10.0 Å apart. There, at one mean-value k-point, away from Γ, VASP relaxed 147 defect structures with PBEsol, and then, with r²SCAN, each defect's best at each charge that it held. A relaxation stops, often at its first step in the second functional, once it is predicted to gain under 4 meV more in the first or 8 meV in the second, and that gain is counted. One that runs out of steps may have up to 50 meV left. The size correction (after Kumagai and Oba) uses a static permittivity of 14.8 to 15.7 by axis.", "A limit is the Fermi level at which the first of these native defects costs nothing, and says nothing of whether a dopant dissolves or is shallow. The growth may be as rich in F as the element is at 0 K, and isn't limited by the hot gas.", "The remaining notes are on the crystal's structure and ground state.", "The gap in r²SCAN is typically 20 to 30% too narrow, by our tests.", "With spin–orbit coupling a gap in r²SCAN is usually too narrow, so it needn't be nearer the real one than the gap without."], "structure": {"origin_choice": 2, "cell": {"a": 4.467, "c": 9.442}, "sites": [["Sr", "2c", 0.25, 0.25, 0.3725], ["Mg", "2a", 0.75, 0.25, 0], ["Sb", "2c", 0.25, 0.25, 0.8121], ["F", "2b", 0.75, 0.25, 0.5]], "relaxed_in": "r²SCAN", "starting_structure": "a calculated one from the Alexandria database"}, "values": {"host_band_gap_eV": 1.69, "p_type_limit_above_valence_band_eV": -0.14, "n_type_limit_below_conduction_band_eV": -0.13, "growth_for_these_limits": "the best for each doping"}, "ground_state": {"method": "r²SCAN", "program": "our DFT code", "energy_above_hull_meV_per_atom": 24, "magnetic_order": "none"}, "notes_on_the_results": {"notes": ["Aligned by the mean electrostatic potential, HSE06's valence-band top lies 0.20 eV below r²SCAN's, and its conduction-band bottom 0.03 eV below r²SCAN's, whose gap is 1.52 eV with the supercell's settings. These values leave out spin–orbit coupling, which narrows the ground state's gap by 0.17 eV. The chemical potentials are bounded by the crystal's competing phases, calculated in our DFT code with r²SCAN at 0 K. Any lower form of its own formula is ignored. These energies put the crystal 24 meV per atom above its competing phases of other formulas, which is within the functional's error, so it is taken as level with them, which narrows the chemical potentials' range or fixes them.", "The formation energies and limits are from single points in our DFT code with r²SCAN, at the same k-point, on the structures that VASP relaxed in that functional. The elements' energies are our DFT code's too, as the chemical potentials are. The structures, the spins and the orbitals that decide which states count are VASP's. So are r²SCAN's own gap and band edges above.", "p-type limit: −0.14 eV, counted from the valence-band top into the gap, and so inside the band. Only with the Fermi level there would the F vacancy (+) cost nothing. By HSE06's edges that is too near the edge to tell whether p-type doping is hindered. This is with chemical potentials, counted from the elements at 0 K, of −2.36 eV for Sr, −1.14 eV for Mg, −0.04 eV for Sb and −5.18 eV for F, in equilibrium with solid SrF₂ from the Materials Project, solid SrMg₂Sb₂ from the Materials Project, solid MgF₂ from the Materials Project and solid Sr₂Sb₃ from the Materials Project.", "In that growth, with the Fermi level at the valence-band top, the formation energies, in the order in which the donors would pin it, are 0.14 eV for the F vacancy (+), 0.98 eV for Sb on Mg (3+), 0.80 eV for Sb on Mg (2+, spin 1/2), 1.25 eV for F on Sb (2+), 2.06 eV for the Sb vacancy (3+), 1.43 eV for interstitial Mg (2+), 2.47 eV for interstitial Sb (3+), 2.63 eV for Mg on F (3+), 1.78 eV for the Sb vacancy (2+, spin 1/2), 0.91 eV for Sb on Mg (+), 4.15 eV for Sr on Sb (4+, spin 1/2), 5.28 eV for Sr on Sb (5+), 3.44 eV for F on Mg (3+), 2.30 eV for interstitial Sb (2+, spin 1/2), 3.57 eV for Sr on F (3+), 3.59 eV for Sr on Sb (3+), 4.08 eV for Mg on Sb (3+), 3.02 eV for Mg on F (2+, spin 1/2), 3.23 eV for interstitial Sr (2+), 3.54 eV for F on Mg (2+, spin 1/2), 2.02 eV for the Sb vacancy (+), 4.08 eV for Mg on Sb (2+, spin 1/2), 4.19 eV for Sr on Sb (2+, spin 1/2), 4.63 eV for Sr on F (2+, spin 1/2), 2.41 eV for interstitial Sb (+), 2.51 eV for Sb on Sr (+), 2.54 eV for interstitial F (+), 3.31 eV for F on Mg (+), 3.95 eV for Mg on F (+), 4.44 eV for Mg on Sb (+, spin 1), 4.75 eV for interstitial Sr (+, spin 1/2), 5.28 eV for Sr on Sb (+, spin 1) and 6.22 eV for Sr on F (+). The energy of F on Sb (+) isn't given, since its structure may not be the lowest. Where a defect costs more at a greater charge, by these energies it never takes that charge with the Fermi level in the gap. For a lower form of interstitial F (+) and a lower form of Mg on F (3+) there is only a rough estimate from PBEsol, by which each would pin the Fermi level later. Around the F vacancy (+), its 4 nearest Sr (at first 2.54 Å away) move about 0.25 Å outwards.", "n-type limit: −0.13 eV, counted from the conduction-band bottom into the gap, and so inside the band. Only with the Fermi level there would the Mg vacancy (2−) cost nothing. By HSE06's edges that is too near the edge to tell whether n-type doping is hindered. This is with chemical potentials, counted from the elements at 0 K, of −1.22 eV for Sr, 0.00 eV for Mg, −1.75 eV for Sb and −5.75 eV for F, in equilibrium with elemental Mg, solid SrF₂ from the Materials Project, solid SrMg₂Sb₂ from the Materials Project and solid MgF₂ from the Materials Project.", "In that growth, with the Fermi level at the conduction-band bottom, the formation energies, in the order in which the acceptors would pin it, are 0.27 eV for the Mg vacancy (2−), 1.46 eV for F on Mg (3−), 1.13 eV for the Sr vacancy (2−), 2.75 eV for Mg on Sb (3−), 1.04 eV for interstitial F (−), 3.38 eV for the Sb vacancy (3−), 3.39 eV for F on Sr (3−), 2.32 eV for Mg on Sb (2−, spin 1/2), 2.49 eV for the Sb vacancy (2−, spin 1/2), 1.39 eV for the F vacancy (−), 7.30 eV for Sb on Sr (5−), 6.11 eV for Sb on Sr (4−, spin 1/2), 5.40 eV for Sb on Sr (3−), 5.41 eV for interstitial Sb (3−), 1.93 eV for the Sb vacancy (−, spin 1), 2.22 eV for Mg on Sb (−, spin 1), 4.58 eV for Sb on F (2−), 4.75 eV for Sb on Sr (2−, spin 1/2), 4.82 eV for interstitial Sb (2−, spin 1/2), 4.90 eV for Sr on Sb (2−, spin 3/2), 5.04 eV for Mg on F (2−, spin 1/2), 7.72 eV for Sr on F (3−), 6.91 eV for Sr on F (2−, spin 1/2), 3.63 eV for F on Mg (−), 4.28 eV for Sr on Sb (−), 4.33 eV for Sb on F (−, spin 1/2), 4.40 eV for Mg on F (−), 4.48 eV for interstitial Sb (−), 4.51 eV for Sb on Sr (−) and 6.41 eV for Sr on F (−). Where a defect costs more at a greater charge, by these energies it never takes that charge with the Fermi level in the gap. Around the Mg vacancy (2−), its 4 nearest Sb (at first 2.85 Å away) move about 0.05 Å outwards, and its 4 nearest Mg (at first 3.16 Å away) move about 0.25 Å inwards.", "F on Sr (+), Sb on Sr (3+), Sb on Sr (2+), Mg on Sb (5+), Mg on Sb (4+), F on Sr (−) and F on Mg (2−) are left out, since each doesn't hold that charge here, and takes electrons from the valence band or from distant atoms. Sr on Sb (3−) and Mg on F (3−) are left out, since each doesn't hold that charge here, and gives electrons to the conduction band or to distant atoms. Whether a defect holds a charge was tested only in PBEsol or r²SCAN, so a state that is left out might be held with the Fermi level between r²SCAN's band edge and HSE06's. The p-type limit lies beyond r²SCAN's own band edge, so such a state could pin the Fermi level sooner. A hole or an electron in a wide orbital that is made of a band's own states is taken to move with that band's edge from r²SCAN to HSE06. The formation energies above include that change, which is −0.03 eV for interstitial Sr (+, spin 1/2), 0.39 eV for Sb on Mg (3+), 0.20 eV for Sb on Mg (2+, spin 1/2), 0.39 eV for Sr on Sb (5+), 0.20 eV for Sr on Sb (4+, spin 1/2), −0.06 eV for the F vacancy (−), −0.06 eV for Sb on Sr (3−), −0.12 eV for Sb on Sr (5−), −0.09 eV for Sb on Sr (4−, spin 1/2), −0.06 eV for Sr on F (−), −0.06 eV for Sr on F (3−), −0.06 eV for Sr on F (2−, spin 1/2), −0.03 eV for Sr on Sb (2−, spin 3/2), −0.06 eV for Mg on F (−) and −0.09 eV for Mg on F (2−, spin 1/2)."]}, "run_times": {"this_property": ["Our DFT code, HSE06 single point with band energies (8 atoms, 75 k-points, bands at 3 k-points): 37 s on 16 vCPUs (AMD EPYC).", "Our DFT code, r²SCAN single point with band energies (8 atoms, 147 k-points, bands at 4 k-points): 7 s on 4 vCPUs (AMD EPYC).", "Our DFT code, r²SCAN DFPT Γ-point phonons, permittivity and Born charges with their ground state (8 atoms, 72 k-points, 200-point k-mesh for the density and further k-points of its own for the field's response): 53 s on 16 vCPUs (AMD EPYC).", "pydefect, finite-size charge corrections, 217 runs: 1 to 4 s each on 4 vCPUs, summing to 9.2 min.", "Our DFT code, r²SCAN single point, 65 runs (1 k-point): from 14 s (48 atoms, charged cell) to 2.0 min (49 atoms, spin-polarised, charged cell) on 4 vCPUs (Intel Xeon), summing to 38 min.", "Its runs, timed or not, include those on the perfect crystal, and any on an element, but not those behind its hull of competing phases."]}}